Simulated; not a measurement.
{"formula": "Cs3FeCl5", "space_group": "I4/mcm", "property": "effective masses", "method": {"name": "r²SCAN+U+rVV10 without spin–orbit coupling or phonons, as the bare bands' conductivity masses, averaged over each edge's carriers at 300 K", "program": "The DFT code and BoltzTraP2 26.3.1"}, "notes": ["A carrier's mass is the harmonic mean over directions.", "The distance to the next band is the least at one k-point, among the states within 0.1 eV of the edge.", "A density-of-states mass is that of one band with both spins which would hold as many carriers.", "The moments are held in their order, which a real crystal may have lost at 300 K. Another order, even of nearly the same energy, can halve or double a heavy mass.", "Values are capped at 50 mₑ. A heavier mass is only rough, and the interpolation's noise can make it far too light.", "These masses can depend strongly on the U, and with the same U two codes differed by a quarter in one of our tests. Real carriers in such a crystal may hop as small polarons, which are left out.", "Coordinates of k are in the reciprocal axes of the conventional cell.", "The remaining notes are on the crystal's structure and ground state.", "In our tests on five chlorides and bromides, the gap in r²SCAN with a U was up to 1.5 eV too narrow.", "r²SCAN+U+rVV10 can choose the wrong magnetic order, or give one to a crystal that really has none."], "caution": "Some of these results are doubtful; see the notes after them.", "structure": {"cell": {"a": 9.036, "c": 14.788}, "sites": [["Cs", "4a", 0, 0, 0.25], ["Cs", "8h", 0.1605, 0.6605, 0], ["Fe", "4b", 0, 0.5, 0.25], ["Cl", "4c", 0, 0, 0], ["Cl", "16l", 0.1438, 0.6438, 0.3447]], "relaxed_in": "r²SCAN+U+rVV10 (U = 2.5 eV on Fe)", "starting_structure": "a calculated one from the Alexandria database"}, "values": {"electron_mass_mₑ": 34, "electron_masses_by_direction_mₑ": {"in the ab plane": "over 50", "along c": 12}, "electron_density_of_states_mass_mₑ": 12, "effective_density_of_conduction_states_at_300_K_per_cm3": 1.1e+21, "conduction_bottom_at": "Γ", "distance_to_the_next_conduction_band_of_its_spin_eV": 0.0, "distance_to_the_conduction_bottom_of_the_other_spin_eV": 1.25, "hole_mass_mₑ": "over 50", "hole_masses_by_direction_mₑ": {"in the ab plane": "over 50", "along c": "over 50"}, "hole_density_of_states_mass_mₑ": 12, "effective_density_of_valence_states_at_300_K_per_cm3": 1e+21, "valence_top_at": "zone-boundary point k = (0.5, 0.5, 0)", "distance_to_the_next_valence_band_of_its_spin_eV": 0.0, "distance_to_the_valence_top_of_the_other_spin_eV": 0.88}, "ground_state": {"method": "r²SCAN+U+rVV10", "program": "dft", "energy_above_hull_meV_per_atom": 13, "magnetic_order": "ferromagnetic", "kind_of_order_is_decided_in_this_method": false}, "notes_on_the_results": {"notes": ["The conduction band comes within 0.02 eV of its bottom at the zone-boundary point k = (0.5, 0.5, 0) too.", "Electrons, whose edge lies at Γ: 520 mₑ in the ab plane and 11.8 along c, with a harmonic mean of 33.8. Their band comes within 0.02 eV of that edge at the zone-boundary point k = (0.5, 0.5, 0), where the gap counts as direct. Their density-of-states mass, that of one band with both spins which would hold as many carriers as all their valleys do, is 12.3 mₑ. At the edge's own wavevector, the next band of its spin lies 0.07 eV higher. Among the states within 0.1 eV of the edge, that vertical distance falls to zero. The other spin's edge lies about 1.25 eV higher.", "Holes, whose edge lies at the zone-boundary point k = (0.5, 0.5, 0): 71 mₑ in the ab plane and 77 along c, with a harmonic mean of 73. Their density-of-states mass, that of one band with both spins which would hold as many carriers as all their valleys do, is 12.0 mₑ. At the edge's own wavevector, the next band of its spin lies 0.04 eV lower. Among the states within 0.1 eV of the edge, that vertical distance falls to zero. The other spin's edge lies about 0.88 eV lower.", "The interpolation failed our checks on a uniform k-mesh of 125 points, so these masses are from one of 245, with any finer points near the band edges.", "A check of the slopes at some points suggests that the interpolation makes the electrons about 12% too heavy.", "The remaining notes are on the crystal's structure and ground state.", "The magnetic order is undecided, since the lowest states are too close to rank with confidence.", "The gap depends on the order: in r²SCAN+U+rVV10 and on the same k-points, another state, with opposed spins and no net moment, has a gap that is 0.05 eV wider."], "on_the_method": {"known_error": "We have no test on magnets or on bands as narrow as its electrons' and holes', whose masses depend strongly on the functional and the U, and whose real carriers often hop as small polarons."}}, "run_times": {"this_property": ["r²SCAN+U+rVV10 single point with band energies, 11 runs (18 atoms, 75 k-points, spin-polarised): from 8 s (bands at 1 k-point) to 2.8 min (bands at 320 k-points) on 16 vCPUs, summing to 12 min.", "BoltzTraP2, band interpolation and Boltzmann transport, 2 runs (18 atoms, 8 bands): 4 s (46 irreducible k-points) and 6 s (143 irreducible k-points) on 4 vCPUs (AMD EPYC).", "Together these used 3.3 vCPU-hours."]}}